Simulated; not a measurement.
{"formula": "Ti4Ni3Rh2", "space_group": "C2/m", "property": "electric field gradients and quadrupole couplings", "method": {"name": "r²SCAN", "program": "our DFT code", "known_error": "In our tests on 74 crystals, none a known magnet or with a U, 83 quadrupole couplings lay typically 10% from the measured ones, but small ones can be far off, and in four salts with nearly degenerate d orbitals Fe's Mössbauer splittings were mostly 1.6 to 3 times too large."}, "notes": ["The gradients are for atoms at rest. Vzz is the tensor's principal value of largest size. A coupling is the size of eQVzz/h, for the isotope's tabulated quadrupole moment Q (Stone, IAEA, INDC(NDS)-0833, 2021). A site's number counts its element's sites in the structure's order.", "The gradients are those of the magnetic state, whose order, uneven filling of the orbitals or slight distortion can give a site a gradient or an asymmetry that the structure's symmetry forbids. Where it makes a site's atoms differ, the largest is given. An NQR line leaves out the hyperfine field of that order, which would split it."], "caution": "Some of these results are doubtful; see the notes after them.", "values": {"sites": {"Ti1": {"Vzz_1e21_V_per_m2": 1.58, "asymmetry": 0.35, "Vzz_axis": "along c (towards a neighbouring Ni)", "isotope": "49Ti", "quadrupole_coupling_size_MHz": 9.41, "highest_NQR_line_MHz": 1.99}, "Ti2": {"Vzz_1e21_V_per_m2": -1.45, "asymmetry": 0.2, "Vzz_axis": "at 53° to its shortest bond (to Rh)", "isotope": "49Ti", "quadrupole_coupling_size_MHz": 8.68, "highest_NQR_line_MHz": 1.85}, "Ni1": {"Vzz_1e21_V_per_m2": -0.91, "asymmetry": 0.27, "isotope": "61Ni", "quadrupole_coupling_size_MHz": 3.56, "highest_NQR_line_MHz": 1.8}, "Ni2": {"Vzz_1e21_V_per_m2": -1.13, "asymmetry": 0.06, "isotope": "61Ni", "quadrupole_coupling_size_MHz": 4.43, "highest_NQR_line_MHz": 2.22}, "Rh": {"Vzz_1e21_V_per_m2": -7.88, "asymmetry": 0.7}}}, "structure": {"cell": {"a": 8.081, "b": 3.847, "c": 8.059, "beta": 102.64}, "sites": [["Ti", "4i", 0.0354, 0, 0.3438], ["Ti", "4i", 0.3399, 0, 0.1162], ["Ni", "2a", 0, 0, 0], ["Ni", "4i", 0.3425, 0, 0.4455], ["Rh", "4i", 0.3184, 0, 0.7798]], "relaxed_in": "r²SCAN", "starting_structure": "a calculated one from the Alexandria database"}, "ground_state": {"method": "r²SCAN", "program": "our DFT code", "energy_above_hull_meV_per_atom": 95, "magnetic_order": "ferromagnetic", "kind_of_order_is_decided_in_this_method": false}, "notes_on_the_results": {"notes": ["The gradient at Ni1 and Ni2 is less sure than the known error says. In our repeats of gradients over 0.3 × 10²¹ V/m² that passed our other checks, our DFT code's and VASP's sizes differed by over a quarter at 17 of 48 sites of Ni and 12 of 44 of Ir, against 4% of all others.", "At Ni1, Ni2 and Rh, a coarser mesh of k-points may change the gradient by up to a quarter, or by 0.04 × 10²¹ V/m² where it is small.", "The remaining notes are on the crystal's structure and ground state.", "The magnetic order is undecided, since the lowest states are too close to rank with confidence. DFT often gives a metal weak moments that the real one lacks, so this one's may not be real."]}, "run_times": {"this_property": ["Our DFT code, r²SCAN single point with electric field gradients, 2 runs (9 atoms, spin-polarised): 1.7 min (1,600 k-points) and 5.4 min (3,388 k-points) on 16 vCPUs."]}}